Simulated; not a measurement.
{"formula": "Sc4Ru3Pt", "space_group": "R-3m", "property": "Mössbauer parameters", "of": {"nucleus": "99Ru"}, "method": {"name": "r²SCAN", "program": "dft", "known_error": "In our tests its isomer shifts missed 11 measured ones by 0.06 mm/s on average, of a range of 1.9."}, "notes": ["The parameters are for atoms at rest. Velocities are for the γ ray of 89.4 keV. The coupling is eQVzz, for the excited level's tabulated quadrupole moment Q of +231 mb (Stone, IAEA, INDC(NDS)-0833, 2021). A site's number counts its element's sites in the structure's order.", "The isomer shift is against Ru metal, from the density at the nucleus by a straight line that is fitted to the measured shifts of 11 sites. Four of those are complex ions, which we calculated in salts of our own choice. We haven't compared this nucleus's calculated couplings with measured ones.", "Spin–orbit coupling is left out, which can move the gradients at and beside Pt. In our tests it moved some heavy elements' by next to nothing, and Bi's in Bi₂Se₃ by over half."], "structure": {"cell": {"a": 4.541, "c": 22.181}, "sites": [["Sc", "6c", 0, 0, 0.1228], ["Sc", "6c", 0, 0, 0.3728], ["Ru", "3a", 0, 0, 0], ["Ru", "6c", 0, 0, 0.249], ["Pt", "3b", 0, 0, 0.5]], "relaxed_in": "r²SCAN", "starting_structure": "a calculated one from the Alexandria database"}, "values": {"sites": {"Ru1": {"isomer_shift_mm_per_s": -0.14, "quadrupole_coupling_mm_per_s": 0.08, "Vzz_1e21_V_per_m2": 1.05, "asymmetry": 0, "Vzz_axis": "along c (towards a neighbouring Sc)"}, "Ru2": {"isomer_shift_mm_per_s": -0.18, "quadrupole_coupling_mm_per_s": 0.03, "Vzz_1e21_V_per_m2": 0.33, "asymmetry": 0, "Vzz_axis": "along c (towards a neighbouring Sc)"}}, "mean_isomer_shift_mm_per_s": -0.16}, "ground_state": {"method": "r²SCAN", "program": "dft", "energy_above_hull_meV_per_atom": 0, "magnetic_order": "none"}, "notes_on_the_results": {"notes": ["By Löwdin's projections, Ru1's d orbitals hold 7.60 electrons, and dxy + dx²−y² − (dxz + dyz)/2 − dz² is +0.02, with z along the axis of Vzz; Ru2's d orbitals hold 7.64 electrons, and dxy + dx²−y² − (dxz + dyz)/2 − dz² is 0.00, with z along the axis of Vzz. These counts move charge from anions to cations, so they compare only between sites with like neighbours, and to about 0.03 electron. A positive imbalance makes Vzz more positive, but uneven p orbitals, which aren't counted, often outweigh it."]}, "run_times": {"this_property": ["r²SCAN single point with electric field gradients (8 atoms, 2,916 k-points): 7 s on 16 vCPUs (AMD EPYC).", "r²SCAN single point with electric field gradients (8 atoms, 1,372 k-points): 24 s on 4 vCPUs (AMD EPYC).", "r²SCAN single point (8 atoms, 864 k-points): 16 s on 4 vCPUs (AMD EPYC).", "Together these used 4.5 vCPU-minutes."]}}